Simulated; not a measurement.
{"formula": "Sc2O2BrCl", "space_group": "Pmm2", "property": "relaxed structure and formation energy", "method": {"name": "r²SCAN+rVV10", "program": "dft", "known_error": "On layered crystals in our tests, it missed measured formation enthalpies by 0.08 eV per atom and volumes by 1.9% on average. Its competing phases and elements may have used any of our builds. Put on one zero, their energies agreed within 0.13 meV per atom in nine of ten, but about one magnetic run in fifty ended in another state."}, "notes": ["The hull is built from a list of measured and predicted phases of these elements, in the same method. Most of those were relaxed by a learned potential and then loosely by DFT, which in a few left the potential's cell as it was.", "In our tests the cohesive energies of 22 transition metals missed by 0.4 eV per atom on average, and a compound carries its elements' errors in proportion.", "A label such as Sc1 counts that element's sites, in the structure's order.", "Our list of phases has no other structure of this formula, so none was compared.", "The gap in r²SCAN+rVV10 is typically 20 to 30% too narrow, by our tests."], "structure": {"cell": {"a": 3.504, "b": 3.938, "c": 8.383}, "sites": [["Sc", "1a", 0, 0, 0], ["Sc", "1d", 0.5, 0.5, 0.2224], ["O", "1b", 0, 0.5, 0.0763], ["O", "1c", 0.5, 0, 0.1464], ["Br", "1b", 0, 0.5, 0.4583], ["Cl", "1c", 0.5, 0, 0.7849]], "relaxed_in": "r²SCAN+rVV10", "before_relaxation": {"source": "a calculated one from the Open Quantum Materials Database", "space_group": "Pmm2", "cell": {"a": 3.5, "b": 3.98, "c": 8.301}, "sites": [["Sc", "1a", 0, 0, 0], ["Sc", "1d", 0.5, 0.5, 0.2242], ["O", "1b", 0, 0.5, 0.0748], ["O", "1c", 0.5, 0, 0.1498], ["Br", "1b", 0, 0.5, 0.4632], ["Cl", "1c", 0.5, 0, 0.7831]]}}, "values": {"formation_energy_eV_per_atom": -3.2, "energy_above_hull_meV_per_atom": 11, "cohesive_energy_eV_per_atom": 6.02, "band_gap_eV": 3.81, "gap_is_direct": false, "least_direct_gap_eV": 3.93, "density_g_per_cm3": 3.41, "volume_Å3_per_atom": 19.28, "magnetic_order": "none", "dimensions_of_bonding": 2, "is_polar": true, "nearest_neighbours_Å": {"Sc–O": 2.07, "Sc–Cl": 2.51, "Sc–Br": 2.64}, "neighbours": {"Sc1": "4 O (2 at 2.07 and 2 at 2.14 Å) and 2 Cl at 2.51 Å", "Sc2": "4 O (2 at 2.07 and 2 at 2.14 Å) and 2 Br at 2.64 Å", "O1": "4 Sc (2 at 2.07 and 2 at 2.14 Å)", "O2": "4 Sc (2 at 2.07 and 2 at 2.14 Å)", "Br": "2 Sc at 2.64 Å (83° apart)", "Cl": "2 Sc at 2.51 Å (88° apart)"}, "shortest_distances_of_other_pairs_Å": {"Sc–Sc": 3.23}, "lowest_mixture_of_other_formulas": [{"formula": "ScOBr", "space_group": "Pmmn", "share_of_atoms": 0.5, "formation_energy_eV_per_atom": -3.077, "structure_is_from": "the Materials Project"}, {"formula": "ScOCl", "space_group": "R-3m", "share_of_atoms": 0.5, "formation_energy_eV_per_atom": -3.345, "structure_is_by_analogy": true}], "energy_above_that_mixture_meV_per_atom": 11}, "notes_on_the_results": {"notes": ["DFT reaches this structure both by itself and after a learned potential has taken the relaxation's first steps. No distortion of lower symmetry was looked for, except any that an order of spins or orbitals brings, so the crystal may be unstable against one.", "Through its 4 O and 2 Cl, Sc1 shares edges with 6 Sc, and corners with 2 Sc (Sc–O–Sc 144°). Through its 4 O and 2 Br, Sc2 shares edges with 6 Sc, and corners with 2 Sc (Sc–O–Sc 144°).", "The strongest bonds, judged by their lengths, form layers, and the shortest contact between those is Br–Cl at 3.80 Å.", "The formation energy is relative to hcp Sc (ferromagnetic in r²SCAN+rVV10, unlike the real metal; the moments lower that metal by about 40 meV per Sc atom), O₂ molecules, solid Br₂ and Cl₂ molecules.", "No moments survive from a start with parallel spins.", "The band gap is indirect, from the zone-boundary point k = (0.5, 0, 0.5) to Γ. The least direct gap lies at Γ. Here k is in the reciprocal axes of the conventional cell."]}, "run_times": {"relaxation_and_ground_state": ["The learned potential PET-MAD, first guess at the structure, which DFT may not use (6 atoms): 11 s on 4 vCPUs (AMD EPYC).", "r²SCAN+rVV10 single point, 2 runs (6 atoms, 80 k-points, spin-polarised): 12 to 13 s each on 4 vCPUs (Intel Xeon).", "r²SCAN+rVV10 relaxation, 3 runs (6 atoms): from 9 s (48 k-points, 5 steps) to 17 s (80 k-points, 8 steps) on 4 vCPUs (Intel Xeon), summing to 35 s.", "r²SCAN+rVV10 relaxation (6 atoms, 336 k-points, 2 steps): 4 s on 16 vCPUs (AMD EPYC).", "r²SCAN+rVV10 single point with band energies, 3 runs (6 atoms, 80 k-points): from 8 s (bands at 18 k-points) to 14 s (bands at 121 k-points) on 4 vCPUs (Intel Xeon), summing to 30 s.", "Together these used 7.8 vCPU-minutes."]}}